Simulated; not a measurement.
{"material": "amorphous Y₄₄Si₃₄Al₂₂ oxide", "family": "silicate, aluminate and oxynitride glasses", "design": {"Al": 22, "Mg": 0, "Sr": 0, "La": 0, "Y": 44, "Sc": 0, "Ta": 0, "Ti": 0, "nitrogen": 0}, "nominal_atomic_percent": {"Y": 16.48, "Si": 12.73, "Al": 8.24, "O": 62.55}, "method": "A learned potential (a NEP fitted to r²SCAN) cooled 16 melts of about 400 atoms from 3628 K at 7 K/ps in LAMMPS. Anions were kept from pairing in the melts, and any percentage of N in the name is of the anions. The densities and neighbours are the potential's, at 300 K, over the 16 that stayed amorphous. The mean coordination counts the anions around a cation, which lie within 2.4 Å of Al, 2.1 Å of Si and 3 Å of Y. The neighbours are counted in the same way. The rest are means over small cells, which the potential quenched faster. r²SCAN in the DFT code relaxed the atoms without spin, in a cell whose volume the potential had set, and HSE06 was run on the result. A gap lies between a cell's highest filled and lowest empty levels at Γ, so tail and defect states count. The formation energy is from the elements' crystals and O₂ and N₂ molecules, with no correction. The quench is many orders of magnitude faster than any real melt's, and the glass has no hydrogen or pores, so a deposited film may be denser or lighter. This composition may crystallise or unmix when it is really melted.", "check_against_measurements": {"summary": "This method's density was compared with 56 measurements on bulk silicate, aluminate and oxynitride glasses, of which 23 were new after the potential's last refit. It was 4% low on average and 11% low at worst, in the only glass with Ta, and a change between two glasses was off by 3.7% (root mean square). Only one glass had Ti, and every one with nitrogen also had Mg, Sr, Sc, Y or La. The number density is the same quantity over the known mean mass, so it has the same errors. No deposited film was compared, and nor was any gap, formation energy or coordination number.", "properties": {"density": {"bar": "met", "least_change_taken_as_resolved": "8%"}, "number density": {"bar": "met", "least_change_taken_as_resolved": "8%"}}}, "density_g_per_cm3": {"mean": 3.819, "standard_error": 0.012}, "atoms_per_nm3": {"mean": 75.505, "standard_error": 0.235}, "mean_coordination": {"mean": 5.229, "standard_error": 0.012}, "formation_energy_ev_per_atom": {"mean": -3.365, "standard_error": 0.006}, "r2scan_gap_ev": {"mean": 4.458, "standard_error": 0.062}, "hse06_gap_ev": {"mean": 5.519, "standard_error": 0.06}, "each_glass_density_g_per_cm3": [3.77, 3.727, 3.772, 3.834, 3.86, 3.813, 3.778, 3.83, 3.92, 3.823, 3.827, 3.786, 3.79, 3.846, 3.826, 3.895], "neighbours": {"Al": {"O": {"number": 4.259, "distance_angstrom": 1.798}}, "Si": {"O": {"number": 4.006, "distance_angstrom": 1.636}}, "Y": {"O": {"number": 6.66, "distance_angstrom": 2.373}}}, "small_cells": {"asked": 6, "relaxed": 6, "with_hse06": 6, "whose_relaxation_ended_early": 0, "with_crystalline_order": 0}, "run_times": ["a learned potential's quench at 7 K/ps in LAMMPS, 4 melts to a run, 4 runs (398 to 403 atoms): 3,659 to 4,357 s each on 4 vCPUs (AMD EPYC).", "a learned potential's quench of 6 small cells in LAMMPS (80 atoms): 212 s on 4 vCPUs (AMD EPYC).", "r²SCAN relaxation, 6 runs (80 to 83 atoms): 38 to 62 s each on 16 vCPUs (Intel Xeon).", "r²SCAN single point, 6 runs (80 to 83 atoms): 9 to 16 s each on 16 vCPUs (Intel Xeon).", "HSE06 single point, 6 runs (80 to 83 atoms): 23 to 42 s each on 16 vCPUs (Intel Xeon)."]}